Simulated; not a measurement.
{"formula": "K3NpPu2Te6", "space_group": "C2/m", "property": "a calculation that gave no result", "of": {"calculation": "relaxation and ground state"}, "method": {"name": "r²SCAN+rVV10", "program": "dft"}, "structure": {"left_out_as_possibly_compressed": true, "relaxed_in": null, "starting_structure": "a calculated one from the Alexandria database"}, "notes_on_the_results": {"notes": ["The electrons settled in another state when the bands were calculated."]}, "run_times": {"relaxation_and_ground_state": ["The learned potential PET-OMat, first guess at the structure, which DFT may not use (12 atoms): 9 s on 4 vCPUs (AMD EPYC).", "r²SCAN+rVV10 single point, 4 runs (12 atoms, spin-polarised): from 3.0 min (30 k-points, light settings) to 15 min (3×3×3 k-mesh) on 4 vCPUs (Intel Xeon), summing to 30 min.", "r²SCAN+rVV10 single point, 18 runs (spin-polarised): from 52 s (12 atoms, 42 k-points, light settings) to 17 min (24 atoms, 15 k-points, light settings) on 16 vCPUs, summing to 1.7 h.", "r²SCAN+rVV10 single point (24 atoms, 50 k-points, spin-polarised): 38 min on 32 vCPUs (Intel Xeon).", "r²SCAN+rVV10 relaxation, with its SCF unconverged, 3 runs (spin-polarised): from 2.6 min (12 atoms, 100 k-points) to 7.2 min (24 atoms, 50 k-points) on 16 vCPUs (AMD EPYC), summing to 13 min.", "r²SCAN+rVV10 relaxation, 3 runs (spin-polarised): from 4.3 min (12 atoms, 100 k-points, 4 steps) to 31 min (24 atoms, 50 k-points, 4 steps) on 32 vCPUs, summing to 59 min.", "r²SCAN+rVV10 single point, with its SCF unconverged (12 atoms, 32 k-points, spin-polarised, light settings): 8.7 min on 4 vCPUs (Intel Xeon).", "r²SCAN+rVV10 single point with band energies, with its SCF unconverged, 4 runs (24 atoms, 50 k-points, bands at 80 k-points, spin-polarised): 6.5 to 11 min each on 16 vCPUs (AMD EPYC), summing to 33 min.", "r²SCAN+rVV10 single point with band energies, 4 runs (24 atoms, 50 k-points, bands at 80 k-points, spin-polarised): 12 to 30 min each on 32 vCPUs, summing to 82 min.", "Together these used 138 vCPU-hours."]}}